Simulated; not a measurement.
{"formula": "PtAu2Ga2Sn2", "space_group": "C2/m", "property": "band gap", "method": {"name": "HSE06, without phonons or spin–orbit coupling", "program": "dft", "known_error": "In our tests HSE06 closed several narrow gaps, of up to 0.3 eV, and an optical one of 0.75 eV. A zero can also be false where the real crystal has a lower symmetry."}, "structure": {"cell": {"a": 12.794, "b": 3.965, "c": 6.353, "beta": 117.51}, "sites": [["Pt", "2a", 0, 0, 0], ["Au", "4i", 0.2617, 0, 0.3265], ["Ga", "4i", 0.088, 0, 0.4529], ["Sn", "4i", 0.3712, 0, 0.0449]], "relaxed_in": "r²SCAN", "starting_structure": "a calculated one from the Alexandria database"}, "values": {"band_gap_eV": 0.0, "band_gap_with_spin_orbit_eV": null}, "ground_state": {"method": "r²SCAN", "program": "dft", "energy_above_hull_meV_per_atom": 95, "band_gap_eV": 0.0, "band_gap_with_spin_orbit_eV": 0.0, "magnetic_order": "none"}, "notes_on_the_results": {"notes": ["HSE06 with spin–orbit coupling wasn't run, since so plain a metal would have no gap with it either."]}, "run_times": {"this_property": ["HSE06 single point with band energies (7 atoms, 135 k-points, bands at 8 k-points): 21 s on 16 vCPUs (AMD EPYC)."]}}